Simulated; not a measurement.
{"material": "amorphous In₄₉Ga₃₂Mg₁₂Zn₇ oxide", "nominal_atomic_percent": {"Ga": 13.31, "In": 20.37, "Mg": 4.99, "O": 58.42, "Zn": 2.91}, "how_its_cells_were_made": "The learned potential PET-MAD-S 1.6 cooled 6 melts of about 101 atoms (starting temperature 3200 to 3600 K) at 69 to 79 K/ps, with its pressure corrected to DFT's, to 45% of their starting temperature, and then to 300 K in a few ps. VASP, in r²SCAN+rVV10 without spin, then relaxed each glass's atoms and volume at 0 K. Springs kept the hot anions from pairing. So fast a quench leaves more disorder than a real glass has, and the composition may really crystallise or unmix.", "cell": "Number 3 of 6. One cell's values scatter about the glass's.", "atoms_in_the_cell": {"Ga": 13, "In": 21, "Mg": 5, "O": 59, "Zn": 3}, "structure": {"method": "A learned potential's quench, last relaxed in r²SCAN+rVV10 by our DFT code.", "cubic_cell_side_angstrom": 10.76, "positions_angstrom": {"Ga": [[2.77, 7.64, 2.29], [2.53, 7.97, 4.98], [8.56, 8.73, 7.77], [5.36, 4.75, 8.11], [1.16, 8.79, 8.1], [9.82, 0.91, 8.42], [5.81, 7.21, 6.68], [7.1, 6.64, 9.59], [6.59, 2.24, 4.69], [5.24, 1.85, 8.87], [2.18, 0.76, 8.74], [9.43, 1.64, 5.37], [7.49, 8.14, 4.35]], "In": [[0.17, 1.6, 0.41], [7.39, 5.62, 1.65], [9.32, 9.15, 0.33], [2.58, 5.75, 7.39], [4.96, 5.27, 4.28], [6.78, 10.36, 9.73], [3.56, 2.59, 6.05], [10.75, 3.73, 7.7], [8.12, 3.57, 10.06], [0.65, 10.55, 2.95], [1.16, 0.17, 5.92], [4.39, 10.51, 3.9], [9.58, 3.28, 2.58], [6.07, 2.44, 1.55], [1.02, 4.93, 0.84], [8.43, 5.15, 5.07], [5.96, 8.73, 1.62], [4.44, 5.2, 0.39], [10.18, 7.29, 2.74], [2.66, 2.42, 2.62], [3.8, 8.02, 9.71]], "Mg": [[3.65, 0.15, 0.62], [2.5, 3.5, 9.43], [4.08, 9.88, 7.3], [8.23, 0.01, 2.71], [10.6, 7.06, 6.14]], "O": [[5.01, 1.35, 5.09], [9.1, 2.66, 8.58], [7.71, 1.41, 5.87], [3.98, 9.23, 2.25], [9.1, 5.39, 2.94], [7.5, 10.06, 0.94], [9.34, 3.27, 4.61], [1.27, 8.79, 6.2], [7.44, 7.5, 2.47], [10.23, 3.56, 0.54], [0.99, 3.63, 2.86], [2.28, 0.76, 4.12], [4.87, 8.16, 7.94], [1.61, 6.31, 5.54], [9.77, 0.2, 10.2], [2.15, 3.69, 7.28], [1.56, 8.62, 3.42], [5.6, 0.2, 8.02], [2.04, 7.3, 8.62], [7.19, 1.64, 3.08], [3.17, 6.95, 0.63], [2.88, 0.81, 6.99], [6.74, 6.05, 7.88], [2.71, 9.75, 9.0], [8.37, 10.55, 8.02], [3.78, 5.15, 9.1], [6.51, 1.68, 10.25], [6.49, 6.69, 4.99], [1.81, 0.66, 1.31], [10.64, 1.81, 6.75], [4.52, 5.68, 6.49], [9.89, 1.21, 2.22], [4.99, 9.6, 10.61], [1.03, 2.09, 9.3], [5.92, 6.85, 0.25], [3.61, 1.64, 9.71], [7.28, 8.67, 6.42], [5.12, 3.03, 7.48], [4.4, 1.35, 2.07], [3.37, 3.77, 4.3], [3.58, 6.78, 3.76], [6.09, 4.29, 9.85], [9.74, 9.31, 2.4], [5.45, 4.65, 2.18], [6.6, 4.05, 4.85], [8.51, 5.68, 10.27], [6.65, 9.68, 3.72], [0.8, 4.96, 9.34], [7.77, 3.58, 1.33], [7.8, 8.38, 9.45], [10.15, 7.84, 8.0], [10.44, 7.45, 0.46], [10.18, 0.08, 4.73], [2.82, 3.82, 0.7], [9.24, 7.42, 4.74], [0.52, 10.52, 8.03], [3.93, 9.13, 5.45], [9.8, 5.29, 6.65], [1.24, 6.26, 2.42]], "Zn": [[6.89, 10.65, 6.57], [1.78, 5.06, 4.0], [10.29, 6.44, 9.55]]}}, "density": {"method": "The volume that VASP's r²SCAN+rVV10 gave after the learned potential's quench.", "known_error": "It was 4% from the measured density (root mean square) in 45 oxide glasses and dense films.", "g_per_cm3": 6.1}, "thermal_conductivity": {"method": "Calculated by the harmonic theory of Allen and Feldman, in r²SCAN+rVV10 without spin, by our plane-wave PAW DFT code. That relaxed the cell's atoms again at its volume, to 0.003 eV/Å, and found its force constants by perturbation theory, at 500 eV and Γ. They were interpolated to 4×4×4 wavevectors, with the long-ranged forces of the Born charges. A mode's diffusivity sums its couplings to the others by the heat flux, and we gave that sum's delta function a Gaussian's standard deviation of 1 meV, which is four spacings of the lower half of the modes. The modes have Bose–Einstein statistics, and the structure is frozen at every temperature. Anharmonicity, the long free paths of sound waves, any electrons' heat and a film's interfaces are left out.", "known_error": "It usually reads low, and it failed its check on films. For about 55 bulk oxide glasses at room temperature, it gave a median 0.8 of the measured value, and 0.65 to 1.1 for eight in ten. About a quarter of those were measured as diffusivities, which we multiplied by our own heat capacities. For 19 oxide and nitride films the median was 0.8 too, but that range was 0.5 to 1.6, and it predicted the changes between one laboratory's films no better than assuming none. In–Zn and In–Ga–Zn oxides read 0.45 to 0.75, and no oxide of Hf or Zr could be checked. Other temperatures are nearly unchecked, and the cold values can be much lower still, as Si₃N₄'s was at 100 K.", "at_300_k_w_per_m_k": 0.805, "along_x_y_and_z_at_300_k_w_per_m_k": [0.768, 0.874, 0.775], "by_temperature_w_per_m_k": {"100 K": 0.433, "150 K": 0.581, "200 K": 0.685, "250 K": 0.756, "300 K": 0.805, "400 K": 0.865, "500 K": 0.897, "600 K": 0.916}}, "dielectric_response": {"method": "Perturbation theory in r²SCAN+rVV10 by our DFT code, on a shifted 2×2×2 mesh, with the ions' part from the harmonic modes at Γ. One soft mode can dominate that part in a cell.", "known_error": "These weren't themselves checked against measurements. In 356 oxide cells both constants were a median 2% above those of a method in VASP, whose static constant erred by about 25% against measured oxides. That one was 1.6 to 1.8 times too high for five of nine films with much La or Zr, and only 0.4 to 0.6 of the four highest measured constants, those of Nb₂O₅, SrTa₂O₆, LaLuO₃ and a bismuth borate.", "electronic_dielectric_constant": 4.11, "static_dielectric_constant": 14.7, "mean_born_charges_e": {"Ga": 2.92, "In": 3.24, "Mg": 2.11, "O": -2.09, "Zn": 2.19}}, "run_times": ["r²SCAN+rVV10 relaxation, perturbation theory with a field and Allen–Feldman sums in our DFT code (101 atoms): 802 s on 16 vCPUs (AMD EPYC)."]}